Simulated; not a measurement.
{"subject": "Diffusion of Ag along the Σ5 (210)[001] symmetric tilt boundary of Mo (bcc)", "series": ["Solutes and the host's own atoms diffusing along the Σ5 (210)[001] symmetric tilt boundary of Mo (bcc), in which the moving element changes", "Diffusion of Ag along grain boundaries of Mo (bcc), in which the boundary changes", "Diffusion of Ag along the Σ5 (210)[001] symmetric tilt boundary of metals, in which the host changes"], "method": "Plane-wave PAW r²SCAN, at a cutoff of 450 eV, with no spin–orbit coupling, zero-point energy, tunnelling or entropy. The periodic cell has 146 sites and one defect, 7.0 Å from its images. Its size is fixed, as are the atoms at its second boundary, 13.1 Å away. The perfect crystal's cell has 128 sites, and meshes that are about as dense. A learned potential proposed the defect's forms and the hops between them, some of several atoms at once, within about 4.5 Å of the boundary. An optimiser of ours then relaxed on r²SCAN's forces the forms that might be lowest, and the forms and saddles of the lowest routes, aiming at 0.03 eV/Å, on 4 k-points and with a Gaussian smearing of 0.25 eV. Those runs had no spin. It passed by those of the host's hops that the potential, corrected by the case's DFT results, put about 0.3 eV or more under their route's top. For some lesser hop it found only a path that stays under the route's top, and no saddle. Hops in which atoms pass from site to site in a ring round the cell were left out. Each relaxed hop was traced from end to end, in steps that move no atom by more than about 1 Å, so a short one may have no points but its ends and its top. No frequencies were calculated. Each energy is a single point on 24 k-points, with a search for lower electronic states, extrapolated from a smearing of 0.15 eV. There the program solves a few k-points and interpolates to the rest, and the search's trials take a coarser mesh. The other methods are such single points on r²SCAN's deciding structures, on 24 k-points, scaled to their own volume of Mo: PBEsol (330 eV, lengths × 0.9932) and RPBE (330 eV, lengths × 1.008). Lengths, charges and moments are r²SCAN's. A route is a chain of hops that carries Ag on without end, at least partly along the named direction, and its migration barrier is its highest point over that defect's lowest form. A guest and its vacancy or extra atom travel together, within about half the cell's width, so routes on which they part are left out. Each activation energy counts from the lowest state in its own cell, so where the boundary binds the mover it can have a higher one than the crystal and still carry more. An activation energy adds the cost of forming that defect from the lowest state of Ag in the same cell, with the host's atoms taken from or given to the perfect crystal.", "known_errors": "In random cases without a gap, a second search, twice as hard and on another potential, changed the easiest direction's value by 0.03 eV on average (2% of the mean value), and by over 0.1 eV in 4 of 32, and the other direction's by 0.02 eV on average (1% of the mean value), and by over 0.1 eV in 3 of 32. In tests, mostly of metals' grain boundaries, a new search in a cell of about twice the area changed the easiest direction's value by 0.15 eV on average (8% of the mean value), and by over 0.1 eV in 7 of 12, and the other direction's by 0.13 eV on average (6% of the mean value), and by over 0.1 eV in 3 of 11. One ordered boundary or interface at 0 K isn't a real one, which is more disordered and has many routes.", "lab_check": "This sort missed its lab check, of activation energies in metals. Differences between guests in one metal were off by 0.41 eV, or 148% of their measured size. Differences between metals' self-diffusion were off by 0.50 eV, or 54% of their measured size. Most guests' measurements are of the triple product, which includes segregation, and were compared with the route's top over the guest in the perfect crystal. The median of three of our higher-energy boundaries stood for a polycrystal. Each was taken in its easiest direction, though a real polycrystal needs the harder ones too.", "clean_boundary": {"method": "r²SCAN", "crystal": "bcc", "sigma": 5, "disorientation_deg": 36.87, "energy_J_m2": 2.16, "excess_volume_A": 0.24, "work_of_separation_J_m2": 4.6, "roomiest_hole_radius_A": 2.07, "roomiest_hole_radius_in_the_bulk_A": 1.76, "repeat_in_coincidence_cells": 4, "found_by": "A search of 8,089 trials on interatomic potentials, ranked by the learned PET-MAD, varied the grains' slide, the boundary's number of atoms and its repeat, at the crystal's composition. r²SCAN relaxed the lowest candidates, and this is the lowest of those that ended soundly, or the simplest that ties with it. Another form lies within 3% of its energy."}, "doubts": ["Some of these results are doubtful; see the notes after them."], "in_the_perfect_crystal": [{"defect": "Ag on a site", "searched": {"PET-MAD": {"starts": 5, "forms": 1}, "r²SCAN": {"forms": 1}}, "forms": [{"form": "A", "Ag": {"neighbours_A": {"Mo": [2.79, 2.79, 2.79, 2.79, 2.79, 2.79, 2.79, 2.79, 3.11, 3.11, 3.11, 3.11, 3.11, 3.12]}, "next_atom_beyond_those_A": 4.46, "Voronoi_volume_A3": 16.3, "from_the_nearest_Mo_site_A": 0.0, "Bader_charge_e": -0.61}, "over_the_lowest_form_eV": {"r²SCAN": 0.0}}], "lowest_form_over_the_lowest_state_of_Ag_here_eV": {"r²SCAN": 0.0, "PBEsol": 0.0, "RPBE": 0.0}}, {"defect": "Ag in place of Mo, with one Mo vacancy", "searched": {"PET-MAD": {"starts": 25, "forms": 6, "paths": 12}, "r²SCAN": {"forms": 2, "paths": 2}}, "forms": [{"form": "A", "Ag": {"neighbours_A": {"Mo": [2.73, 2.74, 2.74, 2.84, 2.84, 2.84, 2.98, 2.98, 2.98, 2.99, 3.27, 3.27, 3.27]}, "next_atom_beyond_those_A": 4.24, "Voronoi_volume_A3": 18.1, "from_the_nearest_Mo_site_A": 0.25, "Bader_charge_e": -0.57}, "emptiest_Mo_site_before_it_was_emptied": {"neighbours_A": {"Mo": [2.73, 2.73, 2.73, 2.73, 2.73, 2.73, 2.73, 2.73, 3.15, 3.15, 3.15, 3.15, 3.15, 3.15]}, "next_atom_beyond_those_A": 4.46, "Voronoi_volume_A3": 15.6}, "nearest_atom_to_that_site_now_A": 2.48, "Ag_to_that_A": 2.48, "over_the_lowest_form_eV": {"r²SCAN": 0.0}}, {"form": "B", "Ag": {"neighbours_A": {"Mo": [2.79, 2.79, 2.79, 2.79, 2.79, 2.79, 2.8, 2.8, 3.1, 3.1, 3.1, 3.11, 3.13, 3.13]}, "next_atom_beyond_those_A": 4.44, "Voronoi_volume_A3": 16.3, "from_the_nearest_Mo_site_A": 0.02, "Bader_charge_e": -0.6}, "emptiest_Mo_site_before_it_was_emptied": {"neighbours_A": {"Mo": [2.73, 2.73, 2.73, 2.73, 2.73, 2.73, 2.73, 2.73, 3.15, 3.15, 3.15, 3.15, 3.15, 3.15]}, "next_atom_beyond_those_A": 4.46, "Voronoi_volume_A3": 15.6}, "nearest_atom_to_that_site_now_A": 2.68, "Ag_to_that_A": 4.44, "over_the_lowest_form_eV": {"r²SCAN": 0.53}}], "lowest_form_over_the_lowest_state_of_Ag_here_eV": {"r²SCAN": 2.56, "PBEsol": 2.5, "RPBE": 2.28}, "main_hops": [{"hop": 1, "between_forms": ["A", "A"], "atoms_that_move_A": [["Ag", 2.23]], "Ag_at_the_top": {"neighbours_A": {"Mo": [2.7, 2.7, 2.7, 2.7, 2.7, 2.7]}, "next_atom_beyond_those_A": 3.37, "Voronoi_volume_A3": 19.8, "Bader_charge_e": -0.46}, "top_over_its_two_ends_eV": {"r²SCAN": [0.61, 0.61]}, "top_over_the_lowest_form_eV": {"r²SCAN": 0.61}}, {"hop": 2, "between_forms": ["A", "B"], "atoms_that_move_A": [["Mo", 2.67]], "Mo_at_the_top": {"neighbours_A": {"Mo": [2.64, 2.64, 2.65, 2.71, 2.71, 2.76, 3.19, 3.19], "Ag": [2.98]}, "next_atom_beyond_those_A": 3.61, "Voronoi_volume_A3": 18.9, "Bader_charge_e": 0.14}, "top_over_its_two_ends_eV": {"r²SCAN": [1.39, 0.87]}, "top_over_the_lowest_form_eV": {"r²SCAN": 1.39}}], "lowest_route_in_any_direction": {"hops_in_a_repeat": 7, "repeat_A": 2.74, "highest_hop": 2, "migration_barrier_eV": {"r²SCAN": 1.39, "PBEsol": 1.3, "RPBE": 1.25}}}, {"defect": "Ag as an interstitial, or on a site beside an interstitial Mo atom", "not_calculated": "The learned potential put this defect's forms, and any routes that it found, over 1 eV above another's."}], "at_the_boundary": [{"defect": "Ag on a site", "searched": {"PET-MAD": {"starts": 43, "forms": 27}, "r²SCAN": {"forms": 3}}, "forms": [{"form": "A", "Ag": {"height_A": 1.05, "neighbours_A": {"Mo": [2.87, 2.87, 2.91, 2.93, 2.96, 3.0, 3.07, 3.08, 3.08, 3.1, 3.12, 3.15, 3.17, 3.56, 3.57]}, "next_atom_beyond_those_A": 4.03, "Voronoi_volume_A3": 18.9, "from_the_nearest_Mo_site_A": 0.35, "Bader_charge_e": -0.51}, "over_the_lowest_form_eV": {"r²SCAN": 0.0}}, {"form": "B", "Ag": {"height_A": 1.05, "neighbours_A": {"Mo": [2.87, 2.88, 2.92, 2.92, 2.97, 2.98, 3.07, 3.08, 3.09, 3.11, 3.11, 3.15, 3.16, 3.56, 3.58]}, "next_atom_beyond_those_A": 4.03, "Voronoi_volume_A3": 18.9, "from_the_nearest_Mo_site_A": 0.39, "Bader_charge_e": -0.51}, "over_the_lowest_form_eV": {"r²SCAN": 0.04}}, {"form": "C", "Ag": {"height_A": 1.06, "neighbours_A": {"Mo": [2.87, 2.87, 2.91, 2.93, 2.95, 3.01, 3.06, 3.08, 3.09, 3.1, 3.12, 3.14, 3.18, 3.55, 3.59]}, "next_atom_beyond_those_A": 4.03, "Voronoi_volume_A3": 18.9, "from_the_nearest_Mo_site_A": 0.43, "Bader_charge_e": -0.51}, "host_atoms_well_off_their_sites": 2, "over_the_lowest_form_eV": {"r²SCAN": 0.08}}], "lowest_form_over_the_lowest_state_of_Ag_here_eV": {"r²SCAN": 0.0, "PBEsol": 0.0, "RPBE": 0.0}}, {"defect": "Ag in place of Mo, with one Mo vacancy", "searched": {"PET-MAD": {"starts": 329, "forms": 350, "paths": 797}, "r²SCAN": {"forms": 76, "paths": 48, "further_tops_looked_at": 32}}, "forms": [{"form": "A", "Ag": {"height_A": 2.34, "neighbours_A": {"Mo": [2.66, 2.73, 2.73, 2.85, 2.85, 2.86, 2.91, 3.0, 3.06, 3.16, 3.18]}, "next_atom_beyond_those_A": 3.55, "Voronoi_volume_A3": 17.9, "from_the_nearest_Mo_site_A": 0.15, "Bader_charge_e": -0.66}, "emptiest_Mo_site_before_it_was_emptied": {"height_A": 0.29, "neighbours_A": {"Mo": [2.51, 2.57, 2.59, 2.64, 2.72, 2.76, 2.78, 2.94, 3.03]}, "next_atom_beyond_those_A": 3.26, "Voronoi_volume_A3": 15.8}, "nearest_atom_to_that_site_now_A": 1.66, "Ag_to_that_A": 2.51, "host_atoms_well_off_their_sites": 4, "over_the_lowest_form_eV": {"r²SCAN": 0.0}}, {"form": "B", "Ag": {"height_A": 1.01, "neighbours_A": {"Mo": [2.85, 2.88, 2.88, 2.95, 2.95, 2.99, 3.04, 3.1, 3.11, 3.14, 3.14, 3.15, 3.19]}, "next_atom_beyond_those_A": 3.57, "Voronoi_volume_A3": 18.9, "from_the_nearest_Mo_site_A": 0.41, "Bader_charge_e": -0.48}, "emptiest_Mo_site_before_it_was_emptied": {"height_A": 0.29, "neighbours_A": {"Mo": [2.51, 2.57, 2.59, 2.64, 2.72, 2.76, 2.78, 2.94, 3.03]}, "next_atom_beyond_those_A": 3.26, "Voronoi_volume_A3": 15.8}, "nearest_atom_to_that_site_now_A": 1.54, "Ag_to_that_A": 6.61, "host_atoms_well_off_their_sites": 2, "over_the_lowest_form_eV": {"r²SCAN": 0.0}}, {"form": "C", "Ag": {"height_A": 2.33, "neighbours_A": {"Mo": [2.65, 2.73, 2.74, 2.85, 2.85, 2.86, 2.91, 2.99, 3.04, 3.17, 3.2]}, "next_atom_beyond_those_A": 3.53, "Voronoi_volume_A3": 17.9, "from_the_nearest_Mo_site_A": 0.13, "Bader_charge_e": -0.67}, "emptiest_Mo_site_before_it_was_emptied": {"height_A": 0.29, "neighbours_A": {"Mo": [2.51, 2.57, 2.59, 2.64, 2.72, 2.76, 2.78, 2.94, 3.03]}, "next_atom_beyond_those_A": 3.26, "Voronoi_volume_A3": 15.8}, "nearest_atom_to_that_site_now_A": 1.69, "Ag_to_that_A": 2.7, "host_atoms_well_off_their_sites": 4, "over_the_lowest_form_eV": {"r²SCAN": 0.03}}, {"form": "D", "Ag": {"height_A": 0.8, "neighbours_A": {"Mo": [2.84, 2.85, 2.89, 2.89, 2.89, 2.9, 3.03, 3.14, 3.17, 3.23, 3.24, 3.31, 3.44, 3.44]}, "next_atom_beyond_those_A": 3.76, "Voronoi_volume_A3": 19.3, "from_the_nearest_Mo_site_A": 0.87, "Bader_charge_e": -0.48}, "emptiest_Mo_site_before_it_was_emptied": {"height_A": 1.01, "neighbours_A": {"Mo": [2.57, 2.58, 2.64, 2.65, 2.72, 2.75, 2.8, 3.01, 3.05, 3.17, 3.19]}, "next_atom_beyond_those_A": 3.34, "Voronoi_volume_A3": 16.0}, "nearest_atom_to_that_site_now_A": 1.76, "Ag_to_that_A": 3.26, "host_atoms_well_off_their_sites": 1, "over_the_lowest_form_eV": {"r²SCAN": 1.21}}, {"form": "E", "Ag": {"height_A": 1.06, "neighbours_A": {"Mo": [2.67, 2.68, 2.68, 2.69, 2.75, 2.89, 2.93, 2.93, 3.07, 3.09, 3.17, 3.3]}, "next_atom_beyond_those_A": 4.1, "Voronoi_volume_A3": 16.7, "from_the_nearest_Mo_site_A": 0.07, "Bader_charge_e": -0.77}, "emptiest_Mo_site_before_it_was_emptied": {"height_A": 1.01, "neighbours_A": {"Mo": [2.57, 2.58, 2.64, 2.65, 2.72, 2.75, 2.8, 3.01, 3.05, 3.17, 3.19]}, "next_atom_beyond_those_A": 3.34, "Voronoi_volume_A3": 16.0}, "nearest_atom_to_that_site_now_A": 2.39, "Ag_to_that_A": 3.19, "over_the_lowest_form_eV": {"r²SCAN": 1.67}}, {"form": "F", "Ag": {"height_A": 3.01, "neighbours_A": {"Mo": [2.67, 2.67, 2.71, 2.81, 2.84, 2.92, 2.93, 2.99, 3.0, 3.12, 3.18, 3.19, 3.26]}, "next_atom_beyond_those_A": 3.52, "Voronoi_volume_A3": 17.1, "from_the_nearest_Mo_site_A": 0.29, "Bader_charge_e": -0.58}, "emptiest_Mo_site_before_it_was_emptied": {"height_A": 0.29, "neighbours_A": {"Mo": [2.51, 2.57, 2.59, 2.64, 2.72, 2.76, 2.78, 2.94, 3.03]}, "next_atom_beyond_those_A": 3.26, "Voronoi_volume_A3": 15.8}, "nearest_atom_to_that_site_now_A": 1.61, "Ag_to_that_A": 3.95, "host_atoms_well_off_their_sites": 2, "over_the_lowest_form_eV": {"r²SCAN": 1.93}}, {"form": "G", "Ag": {"height_A": 1.09, "neighbours_A": {"Mo": [2.66, 2.72, 2.74, 2.8, 2.82, 2.86, 2.95, 3.07, 3.15, 3.17, 3.34]}, "next_atom_beyond_those_A": 3.52, "Voronoi_volume_A3": 19.7, "from_the_nearest_Mo_site_A": 0.41, "Bader_charge_e": -0.58}, "emptiest_Mo_site_before_it_was_emptied": {"height_A": 1.51, "neighbours_A": {"Mo": [2.69, 2.69, 2.76, 2.76, 2.79, 2.8, 2.83]}, "next_atom_beyond_those_A": 3.17, "Voronoi_volume_A3": 17.5}, "nearest_atom_to_that_site_now_A": 2.3, "Ag_to_that_A": 2.3, "over_the_lowest_form_eV": {"r²SCAN": 2.07}}, {"form": "H", "Ag": {"height_A": 1.28, "neighbours_A": {"Mo": [2.67, 2.73, 2.79, 2.82, 2.86, 2.88, 2.91, 2.94, 2.94, 3.06, 3.35]}, "next_atom_beyond_those_A": 3.54, "Voronoi_volume_A3": 18.6, "from_the_nearest_Mo_site_A": 0.34, "Bader_charge_e": -0.62}, "emptiest_Mo_site_before_it_was_emptied": {"height_A": 3.04, "neighbours_A": {"Mo": [2.64, 2.65, 2.7, 2.72, 2.72, 2.73, 2.74, 2.74]}, "next_atom_beyond_those_A": 3.12, "Voronoi_volume_A3": 15.6}, "nearest_atom_to_that_site_now_A": 2.31, "Ag_to_that_A": 2.31, "over_the_lowest_form_eV": {"r²SCAN": 2.19}}, {"form": "I", "Ag": {"height_A": 2.37, "neighbours_A": {"Mo": [2.69, 2.7, 2.78, 2.83, 2.87, 2.94, 2.94, 2.96, 3.08, 3.09, 3.19, 3.39]}, "next_atom_beyond_those_A": 3.99, "Voronoi_volume_A3": 18.7, "from_the_nearest_Mo_site_A": 0.3, "Bader_charge_e": -0.61}, "emptiest_Mo_site_before_it_was_emptied": {"height_A": 3.04, "neighbours_A": {"Mo": [2.64, 2.65, 2.7, 2.72, 2.72, 2.73, 2.74, 2.74]}, "next_atom_beyond_those_A": 3.12, "Voronoi_volume_A3": 15.6}, "nearest_atom_to_that_site_now_A": 2.45, "Ag_to_that_A": 2.45, "over_the_lowest_form_eV": {"r²SCAN": 2.21}}], "main_hops": [{"hop": 1, "between_forms": ["G", "D"], "atoms_that_move_A": [["Ag", 2.68], ["Mo", 2.66], ["Mo", 0.97]], "Ag_at_the_top": {"height_A": 1.35, "neighbours_A": {"Mo": [2.69, 2.78, 2.78, 2.81, 2.83, 2.88, 2.93, 3.07, 3.09, 3.16, 3.19, 3.27, 3.36]}, "next_atom_beyond_those_A": 3.61, "Voronoi_volume_A3": 17.8, "Bader_charge_e": -0.56}, "top_over_its_two_ends_eV": {"r²SCAN": [0.34, 1.19]}, "top_over_the_lowest_form_eV": {"r²SCAN": 2.4}}, {"hop": 2, "between_forms": ["I", "F"], "atoms_that_move_A": [["Ag", 2.18], ["Mo", 1.75], ["Mo", 0.86]], "Ag_at_the_top": {"height_A": 2.56, "neighbours_A": {"Mo": [2.66, 2.68, 2.76, 2.8, 2.81, 2.98, 3.0, 3.01]}, "next_atom_beyond_those_A": 3.32, "Voronoi_volume_A3": 19.6, "Bader_charge_e": -0.48}, "top": "A saddle that converged only to 0.23 eV/Å.", "top_over_its_two_ends_eV": {"r²SCAN": [0.29, 0.57]}, "top_over_the_lowest_form_eV": {"r²SCAN": 2.5}}, {"hop": 3, "between_forms": ["I", "one that isn't listed"], "atoms_that_move_A": [["Mo", 2.47]], "Mo_at_the_top": {"height_A": 1.62, "neighbours_A": {"Mo": [2.5, 2.6, 2.72, 2.72, 2.77, 2.9], "Ag": [2.78]}, "next_atom_beyond_those_A": 3.28, "Voronoi_volume_A3": 18.4, "Bader_charge_e": 0.13}, "top_over_the_lowest_form_eV": {"r²SCAN": 2.52}}, {"hop": 4, "between_forms": ["H", "E"], "atoms_that_move_A": [["Mo", 2.52]], "Mo_at_the_top": {"height_A": 1.87, "neighbours_A": {"Ag": [2.63], "Mo": [2.64, 2.67, 2.67, 2.69, 2.89, 2.93]}, "next_atom_beyond_those_A": 3.26, "Voronoi_volume_A3": 18.6, "Bader_charge_e": 0.18}, "top_over_its_two_ends_eV": {"r²SCAN": [0.43, 0.94]}, "top_over_the_lowest_form_eV": {"r²SCAN": 2.62}}], "lowest_route_along_[001]": {"hops_in_a_repeat": 40, "repeat_A": {"[001]": 12.6, "[1-20]": 0.0}, "highest_hop": 1, "migration_barrier_eV": {"r²SCAN": 2.4, "PBEsol": 2.43, "RPBE": 2.33}}, "lowest_route_along_[1-20]": {"hops_in_a_repeat": 23, "repeat_A": {"[001]": 0.0, "[1-20]": 7.05}, "highest_hop": 4, "migration_barrier_eV": {"r²SCAN": 2.62, "PBEsol": 2.56, "RPBE": 2.52}}}, {"defect": "Ag as an interstitial, or on a site beside an interstitial Mo atom", "searched": {"PET-MAD": {"starts": 338, "forms": 168, "paths": 1668}, "r²SCAN": {"forms": 22, "paths": 13, "further_tops_looked_at": 92}}, "forms": [{"form": "A", "Ag": {"height_A": 0.0, "neighbours_A": {"Mo": [2.41, 2.41, 2.66, 2.66, 2.82, 2.82, 2.9, 2.9, 2.93, 2.93]}, "next_atom_beyond_those_A": 3.81, "Voronoi_volume_A3": 15.3, "from_the_nearest_Mo_site_A": 1.75, "Bader_charge_e": -0.85}, "over_the_lowest_form_eV": {"r²SCAN": 0.0}}, {"form": "B", "Ag": {"height_A": 0.0, "neighbours_A": {"Mo": [2.41, 2.41, 2.66, 2.66, 2.83, 2.83, 2.9, 2.91, 2.92, 2.92]}, "next_atom_beyond_those_A": 3.79, "Voronoi_volume_A3": 15.3, "from_the_nearest_Mo_site_A": 1.69, "Bader_charge_e": -0.84}, "over_the_lowest_form_eV": {"r²SCAN": 0.09}}, {"form": "C", "Ag": {"height_A": 0.02, "neighbours_A": {"Mo": [2.39, 2.41, 2.61, 2.74, 2.82, 2.89, 2.89, 2.93, 2.96, 2.99]}, "next_atom_beyond_those_A": 3.77, "Voronoi_volume_A3": 15.7, "from_the_nearest_Mo_site_A": 1.65, "Bader_charge_e": -0.81}, "over_the_lowest_form_eV": {"r²SCAN": 0.21}}, {"form": "D", "Ag": {"height_A": 1.16, "neighbours_A": {"Mo": [2.67, 2.69, 2.7, 2.75, 2.77, 2.87, 2.88, 2.91, 2.95, 3.06, 3.1, 3.16, 3.25]}, "next_atom_beyond_those_A": 3.9, "Voronoi_volume_A3": 16.4, "from_the_nearest_Mo_site_A": 0.16, "Bader_charge_e": -0.68}, "Mo_atom_farthest_off_a_site": {"height_A": 0.05, "neighbours_A": {"Mo": [2.31, 2.36, 2.56, 2.65, 2.74, 2.88], "Ag": [2.77]}, "next_atom_beyond_those_A": 2.94, "Voronoi_volume_A3": 14.7, "from_the_nearest_Mo_site_A": 1.66}, "Ag_to_that_A": 2.77, "host_atoms_well_off_their_sites": 1, "over_the_lowest_form_eV": {"r²SCAN": 0.36}}, {"form": "E", "Ag": {"height_A": 0.56, "neighbours_A": {"Mo": [2.6, 2.61, 2.62, 2.66, 2.67, 2.7, 2.71, 2.73, 2.9, 2.98, 3.31]}, "next_atom_beyond_those_A": 3.98, "Voronoi_volume_A3": 15.0, "from_the_nearest_Mo_site_A": 0.77, "Bader_charge_e": -0.83}, "Mo_atom_farthest_off_a_site": {"height_A": 0.08, "neighbours_A": {"Mo": [2.3, 2.39, 2.57, 2.79, 2.83], "Ag": [2.61]}, "next_atom_beyond_those_A": 2.93, "Voronoi_volume_A3": 15.5, "from_the_nearest_Mo_site_A": 1.62}, "Ag_to_that_A": 2.61, "host_atoms_well_off_their_sites": 1, "over_the_lowest_form_eV": {"r²SCAN": 0.52}}], "main_hops": [{"hop": 1, "between_forms": ["C", "B"], "atoms_that_move_A": [["Ag", 1.68]], "Ag_at_the_top": {"height_A": 0.21, "neighbours_A": {"Mo": [2.41, 2.5, 2.51, 2.62, 2.73, 2.83]}, "next_atom_beyond_those_A": 3.12, "Voronoi_volume_A3": 16.4, "Bader_charge_e": -0.7}, "top_over_its_two_ends_eV": {"r²SCAN": [0.13, 0.25]}, "top_over_the_lowest_form_eV": {"r²SCAN": 0.34}}, {"hop": 2, "between_forms": ["A", "C"], "atoms_that_move_A": [["Ag", 3.05]], "Ag_at_the_top": {"height_A": 0.09, "neighbours_A": {"Mo": [2.39, 2.54, 2.59, 2.64, 2.65, 2.85, 2.86]}, "next_atom_beyond_those_A": 3.18, "Voronoi_volume_A3": 16.4, "Bader_charge_e": -0.72}, "top_over_its_two_ends_eV": {"r²SCAN": [0.42, 0.21]}, "top_over_the_lowest_form_eV": {"r²SCAN": 0.42}}, {"hop": 3, "between_forms": ["C", "B"], "atoms_that_move_A": [["Ag", 4.83]], "Ag_at_the_top": {"height_A": 0.09, "neighbours_A": {"Mo": [2.39, 2.55, 2.58, 2.64, 2.65, 2.85, 2.85]}, "next_atom_beyond_those_A": 3.2, "Voronoi_volume_A3": 16.4, "Bader_charge_e": -0.71}, "top_over_its_two_ends_eV": {"r²SCAN": [0.23, 0.35]}, "top_over_the_lowest_form_eV": {"r²SCAN": 0.44}}, {"hop": 4, "between_forms": ["D", "E"], "atoms_that_move_A": [["Mo", 2.55], ["Ag", 2.53], ["Mo", 2.33]], "Ag_at_the_top": {"height_A": 0.87, "neighbours_A": {"Mo": [2.57, 2.62, 2.63, 2.64, 2.66, 2.74, 2.9, 2.94, 2.94]}, "next_atom_beyond_those_A": 3.45, "Voronoi_volume_A3": 16.5, "Bader_charge_e": -0.7}, "top_over_its_two_ends_eV": {"r²SCAN": [1.41, 1.25]}, "top_over_the_lowest_form_eV": {"r²SCAN": 1.77}}, {"hop": 5, "between_forms": ["D", "D"], "atoms_that_move_A": [["Mo", 2.88], ["Mo", 2.77], ["Mo", 2.74]], "Mo_at_the_top": {"height_A": 0.85, "neighbours_A": {"Mo": [2.32, 2.48, 2.49, 2.83, 2.89], "Ag": [2.68]}, "next_atom_beyond_those_A": 3.02, "Voronoi_volume_A3": 15.8, "Bader_charge_e": -0.03}, "top_over_its_two_ends_eV": {"r²SCAN": [1.49, 1.49]}, "top_over_the_lowest_form_eV": {"r²SCAN": 1.85}}], "lowest_route_along_[001]": {"hops_in_a_repeat": 4, "repeat_A": {"[001]": 12.6, "[1-20]": 0.0}, "highest_hop": 3, "migration_barrier_eV": {"r²SCAN": 0.44, "PBEsol": 0.32, "RPBE": 0.3}}, "lowest_route_along_[1-20]": {"hops_in_a_repeat": 6, "repeat_A": {"[001]": 0.0, "[1-20]": 7.04}, "highest_hop": 5, "migration_barrier_eV": {"r²SCAN": 1.85, "PBEsol": 1.64, "RPBE": 1.58}}}], "result": {"in the perfect crystal": {"carried_in_r²SCAN_by": "Ag in place of Mo, with one Mo vacancy", "activation_energy_eV": {"r²SCAN": 3.96, "PBEsol": 3.79, "RPBE": 3.53}}, "along [001]": {"carried_in_r²SCAN_by": "Ag as an interstitial, or on a site beside an interstitial Mo atom", "activation_energy_eV": {"r²SCAN": 2.6, "PBEsol": 2.59, "RPBE": 2.51}}, "along [1-20]": {"carried_in_r²SCAN_by": "Ag in place of Mo, with one Mo vacancy", "activation_energy_eV": {"r²SCAN": 3.29, "PBEsol": 3.17, "RPBE": 3.05}}, "segregation_energy_eV_negative_if_bound": {"r²SCAN": -1.2, "PBEsol": -1.08, "RPBE": -1.14}, "easiest_top_over_the_lowest_state_in_the_perfect_crystal_eV": {"r²SCAN": 1.4, "PBEsol": 1.51, "RPBE": 1.36}, "easiest_direction_less_the_perfect_crystal_eV": {"r²SCAN": -1.36, "PBEsol": -1.2, "RPBE": -1.02}, "agreement": "The methods agree on the sign. In r²SCAN, PBEsol and RPBE the activation energy is lower along the boundary. They span 0.34 eV, or 25% of the largest.", "with_the_segregation_energy_counted": {"about": "That difference plus the segregation energy is the change in the activation energy of the flux of Ag, while it's dilute and in equilibrium with the perfect crystal. A strongly bound one soon fills its sites, and then gains less.", "easiest_direction_less_the_perfect_crystal_eV": {"r²SCAN": -2.55, "PBEsol": -2.28, "RPBE": -2.16}, "agreement": "The methods agree on the sign. In r²SCAN, PBEsol and RPBE that flux has a lower activation energy along the boundary. They span 0.39 eV, or 15% of the largest."}, "log10_rates": {"about": "The common logarithm of (kT/h) exp(−E/kT), per second, with that activation energy as E. The prefactor is assumed, and entropies and correlation are left out, so it may be off by a few powers of ten.", "at_100_C": {"easiest direction": {"r²SCAN": -22.2, "PBEsol": -22.1, "RPBE": -21.0, "spread": 1.2}, "perfect crystal": {"r²SCAN": -40.6, "PBEsol": -38.3, "RPBE": -34.8, "spread": 5.8}}, "at_400_C": {"easiest direction": {"r²SCAN": -6.3, "PBEsol": -6.2, "RPBE": -5.6, "spread": 0.7}, "perfect crystal": {"r²SCAN": -16.5, "PBEsol": -15.2, "RPBE": -13.3, "spread": 3.2}}}}, "structures": {"of": "Ag as an interstitial, or on a site beside an interstitial Mo atom, at the boundary, relaxed in r²SCAN", "cell_A": [[12.6031, 0.0, 0.0], [0.0, 7.0453, 0.0], [0.0, 0.0, 26.1918]], "boundary_at_z_A": 13.1, "symbols": "Mo Mo Mo Mo Mo Mo Mo Mo Mo Mo Mo Mo Mo Mo Mo Mo Mo Mo Mo Mo Mo Mo Mo Mo Mo Mo Mo Mo Mo Mo Mo Mo Mo Mo Mo Mo Mo Mo Mo Mo Mo Mo Mo Mo Mo Mo Mo Mo Mo Mo Mo Mo Mo Mo Mo Mo Mo Mo Mo Mo Mo Mo Mo Mo Mo Mo Mo Mo Mo Mo Mo Mo Mo Mo Mo Mo Mo Mo Mo Mo Mo Mo Mo Mo Mo Mo Mo Mo Mo Mo Mo Mo Mo Mo Mo Mo Mo Mo Mo Mo Mo Mo Mo Mo Mo Mo Mo Mo Mo Mo Mo Mo Mo Mo Mo Mo Mo Mo Mo Mo Mo Mo Mo Mo Mo Mo Mo Mo Mo Mo Mo Mo Mo Mo Mo Mo Mo Mo Mo Mo Mo Mo Mo Mo Mo Mo Ag", "lowest_form_A": [[9.45, 1.68, 0.0], [4.4, 1.76, 0.13], [6.96, 1.77, 0.29], [11.81, 4.15, 1.01], [2.4, 4.18, 1.03], [8.64, 4.18, 1.04], [5.54, 4.22, 1.05], [0.78, 6.44, 1.41], [10.29, 6.4, 1.43], [3.93, 6.38, 1.48], [7.13, 6.35, 1.51], [11.78, 6.35, 24.68], [2.38, 6.38, 24.72], [8.61, 6.4, 24.76], [5.52, 6.44, 24.79], [0.76, 4.22, 25.15], [10.26, 4.18, 25.15], [3.9, 4.18, 25.16], [7.09, 4.15, 25.18], [11.94, 1.77, 25.9], [1.9, 1.76, 26.06], [11.84, 1.42, 2.26], [2.46, 1.41, 2.36], [8.68, 1.39, 2.44], [5.56, 1.38, 2.48], [0.84, 3.53, 3.0], [10.27, 3.52, 3.01], [4.01, 3.54, 3.06], [7.12, 3.53, 3.08], [11.88, 5.67, 3.63], [2.43, 5.67, 3.68], [8.72, 5.66, 3.7], [5.57, 5.66, 3.73], [0.86, 0.7, 4.36], [10.31, 0.69, 4.39], [4.0, 0.7, 4.43], [7.15, 0.7, 4.45], [11.89, 2.84, 5.06], [2.45, 2.84, 5.11], [8.73, 2.84, 5.14], [5.59, 2.84, 5.18], [0.88, 4.94, 5.76], [10.32, 4.93, 5.76], [4.03, 4.94, 5.83], [7.17, 4.95, 5.84], [11.91, 7.05, 6.44], [2.47, 0.01, 6.5], [8.75, 7.04, 6.51], [5.6, 0.01, 6.57], [0.91, 2.12, 7.16], [10.33, 2.12, 7.16], [4.04, 2.12, 7.25], [7.17, 2.12, 7.26], [11.93, 4.23, 7.83], [2.48, 4.23, 7.88], [8.76, 4.23, 7.92], [5.62, 4.22, 7.97], [0.92, 6.35, 8.56], [10.35, 6.32, 8.52], [4.07, 6.36, 8.65], [7.21, 6.34, 8.67], [11.99, 1.43, 9.17], [2.49, 1.41, 9.34], [8.78, 1.39, 9.3], [5.63, 1.38, 9.41], [0.9, 3.54, 9.95], [10.37, 3.55, 9.94], [4.04, 3.52, 10.04], [7.22, 3.53, 10.06], [11.97, 5.65, 10.55], [2.48, 5.66, 10.6], [8.86, 5.63, 10.72], [5.63, 5.62, 10.83], [0.96, 0.7, 11.56], [10.62, 0.73, 11.08], [4.06, 0.66, 11.65], [7.12, 0.61, 11.59], [11.94, 2.78, 11.95], [2.4, 2.91, 12.05], [8.78, 2.76, 12.0], [5.57, 2.89, 12.09], [0.72, 5.3, 12.77], [10.84, 4.91, 13.0], [3.15, 5.49, 13.1], [8.07, 4.9, 13.2], [5.59, 5.3, 13.42], [0.74, 2.89, 14.1], [10.13, 2.76, 14.19], [3.9, 2.91, 14.14], [6.97, 2.78, 14.24], [11.79, 0.61, 14.61], [2.25, 0.66, 14.54], [8.29, 0.73, 15.12], [5.34, 0.7, 14.63], [0.68, 5.62, 15.36], [10.05, 5.63, 15.47], [3.83, 5.66, 15.59], [6.94, 5.65, 15.64], [11.68, 3.53, 16.13], [2.26, 3.52, 16.15], [8.54, 3.55, 16.25], [5.4, 3.53, 16.24], [0.67, 1.38, 16.78], [10.12, 1.39, 16.89], [3.81, 1.41, 16.85], [6.92, 1.42, 17.02], [11.7, 6.34, 17.52], [2.24, 6.36, 17.55], [8.56, 6.32, 17.68], [5.38, 6.36, 17.63], [0.68, 4.22, 18.22], [10.14, 4.22, 18.27], [3.82, 4.22, 18.31], [6.98, 4.23, 18.36], [11.73, 2.11, 18.94], [2.26, 2.12, 18.94], [8.57, 2.12, 19.03], [5.39, 2.12, 19.03], [0.7, 0.0, 19.62], [10.16, 7.04, 19.68], [3.84, 0.01, 19.69], [6.99, 7.05, 19.76], [11.74, 4.94, 20.35], [2.28, 4.94, 20.37], [8.59, 4.93, 20.43], [5.42, 4.94, 20.43], [0.71, 2.84, 21.01], [10.17, 2.84, 21.06], [3.85, 2.84, 21.08], [7.01, 2.84, 21.13], [11.76, 0.7, 21.75], [2.3, 0.7, 21.76], [8.59, 0.69, 21.81], [5.44, 0.7, 21.83], [0.73, 5.66, 22.46], [10.18, 5.66, 22.5], [3.88, 5.66, 22.51], [7.02, 5.67, 22.57], [11.78, 3.53, 23.12], [2.3, 3.53, 23.14], [8.64, 3.52, 23.18], [5.46, 3.52, 23.19], [0.74, 1.38, 23.72], [10.22, 1.39, 23.76], [3.84, 1.41, 23.83], [7.06, 1.42, 23.94], [9.45, 0.13, 13.1]], "top_of_the_easiest_route_A": [[9.45, 1.68, 0.0], [4.4, 1.76, 0.13], [6.96, 1.77, 0.29], [11.81, 4.15, 1.01], [2.4, 4.18, 1.03], [8.64, 4.18, 1.04], [5.54, 4.22, 1.05], [0.78, 6.44, 1.41], [10.29, 6.4, 1.43], [3.93, 6.38, 1.48], [7.13, 6.35, 1.51], [11.78, 6.35, 24.68], [2.38, 6.38, 24.72], [8.61, 6.4, 24.76], [5.52, 6.44, 24.79], [0.76, 4.22, 25.15], [10.26, 4.18, 25.15], [3.9, 4.18, 25.16], [7.09, 4.15, 25.18], [11.94, 1.77, 25.9], [1.9, 1.76, 26.06], [11.82, 1.43, 2.27], [2.43, 1.42, 2.36], [8.66, 1.4, 2.44], [5.54, 1.4, 2.46], [0.81, 3.54, 3.02], [10.25, 3.54, 3.03], [3.98, 3.55, 3.05], [7.1, 3.54, 3.07], [11.84, 5.68, 3.65], [2.38, 5.68, 3.67], [8.69, 5.67, 3.7], [5.53, 5.68, 3.71], [0.8, 0.72, 4.38], [10.27, 0.71, 4.41], [3.95, 0.72, 4.41], [7.12, 0.72, 4.43], [11.83, 2.86, 5.09], [2.37, 2.86, 5.11], [8.69, 2.86, 5.14], [5.54, 2.87, 5.15], [0.8, 4.97, 5.79], [10.26, 4.96, 5.8], [3.95, 4.97, 5.78], [7.11, 4.97, 5.82], [11.83, 7.08, 6.49], [2.36, 0.03, 6.48], [8.69, 7.08, 6.52], [5.53, 0.03, 6.51], [0.78, 2.15, 7.2], [10.26, 2.14, 7.22], [3.95, 2.17, 7.18], [7.13, 2.15, 7.22], [11.83, 4.25, 7.89], [2.37, 4.27, 7.9], [8.69, 4.25, 7.91], [5.54, 4.28, 7.92], [0.81, 6.37, 8.62], [10.26, 6.39, 8.62], [3.95, 6.36, 8.52], [7.1, 6.38, 8.64], [11.83, 1.43, 9.34], [2.33, 1.45, 9.21], [8.69, 1.44, 9.35], [5.58, 1.46, 9.22], [0.79, 3.57, 10.02], [10.25, 3.57, 9.99], [3.94, 3.64, 9.98], [7.11, 3.58, 10.03], [11.82, 5.7, 10.61], [2.34, 5.66, 10.78], [8.69, 5.7, 10.62], [5.57, 5.66, 10.77], [0.81, 0.68, 11.55], [10.25, 0.75, 11.58], [3.97, 0.84, 10.94], [7.08, 0.68, 11.58], [11.8, 2.89, 12.04], [2.35, 2.78, 12.01], [8.69, 2.89, 12.05], [5.54, 2.8, 12.02], [0.14, 5.39, 13.07], [10.25, 5.32, 12.78], [2.53, 4.84, 13.51], [7.74, 5.38, 13.08], [5.34, 4.9, 13.49], [0.75, 2.82, 14.16], [10.23, 2.95, 14.1], [3.94, 2.71, 14.2], [7.1, 2.82, 14.16], [11.73, 0.61, 14.47], [2.06, 0.69, 14.85], [8.74, 0.61, 14.49], [5.77, 0.68, 14.83], [0.76, 5.59, 15.58], [10.22, 5.6, 15.38], [3.93, 5.62, 15.63], [7.09, 5.6, 15.59], [11.79, 3.5, 16.17], [2.36, 3.48, 16.23], [8.65, 3.49, 16.18], [5.49, 3.48, 16.24], [0.73, 1.37, 16.89], [10.22, 1.36, 16.79], [3.92, 1.35, 16.91], [7.11, 1.37, 16.89], [11.78, 6.33, 17.55], [2.34, 6.31, 17.61], [8.66, 6.33, 17.57], [5.51, 6.32, 17.62], [0.77, 4.19, 18.29], [10.22, 4.2, 18.26], [3.93, 4.19, 18.33], [7.08, 4.19, 18.32], [11.78, 2.1, 18.96], [2.35, 2.08, 19.0], [8.65, 2.1, 18.97], [5.5, 2.08, 19.01], [0.76, -0.02, 19.67], [10.21, 7.03, 19.65], [3.93, -0.02, 19.71], [7.08, 7.03, 19.71], [11.79, 4.93, 20.37], [2.35, 4.92, 20.4], [8.65, 4.92, 20.39], [5.51, 4.92, 20.42], [0.76, 2.82, 21.04], [10.22, 2.82, 21.04], [3.92, 2.81, 21.1], [7.08, 2.82, 21.1], [11.79, 0.68, 21.75], [2.35, 0.68, 21.78], [8.64, 0.68, 21.79], [5.5, 0.68, 21.82], [0.77, 5.64, 22.48], [10.22, 5.64, 22.48], [3.93, 5.65, 22.52], [7.07, 5.66, 22.54], [11.81, 3.52, 23.12], [2.33, 3.52, 23.15], [8.66, 3.52, 23.16], [5.49, 3.51, 23.19], [0.77, 1.37, 23.73], [10.24, 1.38, 23.75], [3.87, 1.39, 23.84], [7.08, 1.41, 23.93], [3.88, 0.04, 13.19]]}, "notes_on_the_results": {"doubts": ["For Ag in place of Mo, with one Mo vacancy, at the boundary: in this narrow cell it can travel through its periodic image, by a closed row of displaced atoms or by leaving a part of itself behind, which is no lone defect's route. Such forms, and the hops whose proposed paths do so, were set aside. ", "For Ag in place of Mo, with one Mo vacancy, at the boundary: its highest hop along [001] moves 3 atoms at once, by 6.3 Å in all, in a cell only 7.0 Å wide, so its barrier may depend on that width.", "For Ag as an interstitial, or on a site beside an interstitial Mo atom, at the boundary: in this narrow cell it can travel through its periodic image, by a closed row of displaced atoms or by leaving a part of itself behind, which is no lone defect's route. Such forms, and the hops whose proposed paths do so, were set aside. ", "For Ag as an interstitial, or on a site beside an interstitial Mo atom, at the boundary: its highest hop along [1-20] moves 3 atoms at once, by 8.4 Å in all, in a cell only 7.0 Å wide, so its barrier may depend on that width."]}, "run_times": ["search for forms and paths on the learned potential PET-MAD, 52 runs (127 to 147 atoms): 2 to 4,247 s each on 8 vCPUs (AMD EPYC, AMD EPYC 9755, Intel Xeon).", "search for forms and paths on the learned potential PET-MAD, 5 runs (145 to 147 atoms): 63 to 6,679 s each on 16 vCPUs (AMD EPYC, AMD EPYC 9755, Intel Xeon).", "force constants on the learned potential PET-MAD, from which DFT's optimiser starts, 49 runs (145 to 147 atoms): 34 to 415 s each on 8 vCPUs (AMD EPYC, AMD EPYC 9755, Intel Xeon).", "r²SCAN relaxations of forms, paths and saddles in the DFT code, 63 runs (145 to 147 atoms): 12 to 273 s each on one H100.", "r²SCAN single point, with a search for lower electronic states, in the DFT code, 31 runs (127 to 147 atoms): 32 to 58 s each on one H100.", "PBEsol stresses of the perfect crystal, for its lattice, in the DFT code (1 atoms): 5 s on 16 vCPUs (AMD EPYC).", "PBEsol single point, with a search for lower electronic states, in the DFT code, 14 runs (127 to 147 atoms): 23 to 29 s each on one H100.", "RPBE stresses of the perfect crystal, for its lattice, in the DFT code (1 atoms): 4 s on 16 vCPUs (AMD EPYC).", "RPBE single point, with a search for lower electronic states, in the DFT code, 14 runs (127 to 147 atoms): 16 to 31 s each on one H100.", "r²SCAN single point, with a search for lower electronic states, in the DFT code (146 atoms): 46 s on one H200.", "r²SCAN relaxations of forms, paths and saddles in the DFT code, 5 runs (127 to 128 atoms): 434 to 1,619 s each on 8 vCPUs (AMD EPYC 9755).", "r²SCAN single point, with a search for lower electronic states, in the DFT code (128 atoms): 265 s on 16 vCPUs (AMD EPYC).", "PBEsol single point, with a search for lower electronic states, in the DFT code (128 atoms): 200 s on 16 vCPUs (AMD EPYC).", "RPBE single point, with a search for lower electronic states, in the DFT code (128 atoms): 136 s on 16 vCPUs (AMD EPYC)."]}